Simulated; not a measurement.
{"formula": "Ir2AuZn4", "space_group": "Cmmm", "property": "relaxed structure and formation energy", "method": {"name": "r²SCAN", "program": "dft", "known_error": "On alloys and other crystals with few anions or none in our tests, it missed measured formation enthalpies by 0.05 eV per atom and volumes by 1.5% on average. Its competing phases and elements may have used any of our builds. Put on one zero, their energies agreed within 0.13 meV per atom in nine of ten, but about one magnetic run in fifty ended in another state."}, "notes": ["A learned potential took the relaxation's first steps, and DFT finished it. No distortion of lower symmetry was looked for, except any that an order of spins or orbitals brings, so the crystal may be unstable against one.", "The values with spin–orbit coupling rest on a further run, with no atom moved. All the others leave it out.", "The hull is built from a list of measured and predicted phases of these elements, in the same method. Most of those were relaxed by a learned potential and then loosely by DFT, which in a few left the potential's cell as it was.", "In our tests the cohesive energies of 22 transition metals missed by 0.4 eV per atom on average, and a compound carries its elements' errors in proportion.", "The states at the Fermi level are averaged over about 0.1 eV.", "A label such as Zn1 counts that element's sites, in the structure's order.", "The formation energy is relative to fcc Ir, fcc Au and hcp Zn.", "Our list of phases has no other structure of this formula, so none was compared."], "structure": {"cell": {"a": 5.899, "b": 8.574, "c": 4.244}, "sites": [["Ir", "4i", 0, 0.2667, 0], ["Au", "2c", 0.5, 0, 0.5], ["Zn", "4f", 0.25, 0.25, 0.5], ["Zn", "4g", 0.2116, 0, 0]], "relaxed_in": "r²SCAN", "before_relaxation": {"source": "a guess, made by putting other elements into another crystal's structure, and relaxing or resizing it with learned potentials", "space_group": "Cmmm", "cell": {"a": 5.965, "b": 8.53, "c": 4.204}, "sites": [["Ir", "4i", 0, 0.2687, 0], ["Au", "2c", 0.5, 0, 0.5], ["Zn", "4f", 0.25, 0.25, 0.5], ["Zn", "4g", 0.2079, 0, 0]]}}, "values": {"formation_energy_eV_per_atom": -0.276, "energy_above_hull_meV_per_atom": 0, "cohesive_energy_eV_per_atom": 3.64, "band_gap_eV": 0.0, "states_at_fermi_level_per_eV_per_atom": 0.26, "unenhanced_sommerfeld_coefficient_mJ_per_K2_per_mol_of_atoms": 0.6, "density_g_per_cm3": 13.04, "volume_Å3_per_atom": 15.33, "magnetic_order": "none", "formation_energy_with_spin_orbit_eV_per_atom": -0.267, "band_gap_with_spin_orbit_eV": 0.0, "states_at_fermi_level_with_spin_orbit_per_eV_per_atom": 0.28, "dimensions_of_bonding": 3, "is_polar": false, "nearest_neighbours_Å": {"Zn–Zn": 2.5, "Ir–Zn": 2.59, "Au–Zn": 2.6}, "neighbours": {"Ir": "8 Zn (4 at 2.59, 2 at 2.60 and 2 at 2.63 Å), 2 Au at 2.92 Å and 2 Ir at 2.96 Å [distorted anticuboctahedron]", "Au": "8 Zn (4 at 2.60 and 4 at 2.72 Å) and 4 Ir at 2.92 Å [distorted cuboctahedron]", "Zn1": "4 Ir at 2.59 Å, 2 Au at 2.60 Å and 6 Zn (2 at 2.95 and 4 at 3.02 Å)", "Zn2": "5 Zn (1 at 2.50 and 4 at 3.02 Å), 4 Ir (2 at 2.60 and 2 at 2.63 Å) and 2 Au at 2.72 Å"}, "lowest_mixture_of_other_formulas": [{"formula": "IrAuZn2", "space_group": "P4/mmm", "share_of_atoms": 0.571, "formation_energy_eV_per_atom": -0.239, "structure_is_from": "Alexandria"}, {"formula": "Ir4Zn9", "space_group": "I4/mmm", "share_of_atoms": 0.371, "formation_energy_eV_per_atom": -0.305, "structure_is_from": "our own calculations"}, {"formula": "IrZn", "space_group": "C2/m", "share_of_atoms": 0.057, "formation_energy_eV_per_atom": -0.24, "structure_is_from": "OQMD"}], "energy_above_that_mixture_meV_per_atom": -12}, "notes_on_the_results": {"notes": ["The relaxed crystal is itself among the listed phases, one built by analogy with a form of Pt₂AuZn₄.", "No lower state came from starting with parallel spins."]}, "run_times": {"relaxation_and_ground_state": ["The learned potential PET-MAD, first guess at the structure, which DFT may not use (7 atoms): 12 s on 4 vCPUs (AMD EPYC).", "r²SCAN single point, 5 runs (7 atoms): from 7 s (288 k-points, spin-polarised, light settings) to 16 s (768 k-points) on 4 vCPUs (AMD EPYC), summing to 52 s.", "r²SCAN relaxation (7 atoms, 441 k-points, 6 steps): 11 s on 16 vCPUs (AMD EPYC).", "r²SCAN single point with band energies (7 atoms, 420 k-points, bands at 346 k-points): 12 s on 16 vCPUs (AMD EPYC).", "r²SCAN single point with density of states (7 atoms, 216 k-points, 1,728-point k-mesh for the density of states): 13 s on 4 vCPUs (AMD EPYC).", "r²SCAN+SOC single point with density of states (7 atoms, 216 k-points, 1,728-point k-mesh for the density of states): 26 s on 16 vCPUs (AMD EPYC).", "Together these used 18 vCPU-minutes."]}}